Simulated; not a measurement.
{"material": "amorphous SiO₂/largely crystalline HfO₂ with an oxide layer of 75% In and 25% Ta", "family": "dipole layers between amorphous silica and largely crystalline hafnia", "design": {"dopant": "Ta", "codopant": "In", "share": 75}, "added_cations_1e14_per_cm2": {"In": 5.44, "Ta": 1.81}, "method": "Learned potentials made this structure. NEP89 quenched the two films, and PET-MAD relaxed them, and then, with every mass set to 25 u, melted the middle of the stack at 5000 K, held it at 3200 K for 4.5 ps, cooled it to 1400 K in 9 ps and then to 100 K, and relaxed it. r²SCAN at 500 eV (PAW, Γ point, dipole correction) then relaxed it for up to 12 steps, towards 0.12 eV/Å. Atoms tagged 0 stayed where the potentials put them, and those tagged 2 moved as one body. The undoped stacks' and crystalline oxides' values were calculated beforehand in the DFT code, with the same PAW files. A threshold shift is the vacuum step of a blank, which is the same stack with a layer of HfO₂, less this stack's.", "check_against_measurements": "This method missed its check: for six elements, differences between mean shifts were 0.32 V off, where 0.25 was allowed and predicting no change gives 0.44. That supports a large change's direction, and not its size. The other quantities are unchecked. No measured shift was compared for In.", "limits": "There is no silicon channel, gate metal or fixed charge, and the layer was put at the interface by hand. The potentials have no explicit long-range electrostatics. PET-MAD's energies favour large dipoles more than r²SCAN's do, so it probably exaggerates differences between layers. The slab's free faces can set its gap. The melt's height is fixed by an assumed volume for each oxide, which the added thickness mostly repeats.", "note": "This is one small glass. Its step scatters from glass to glass by 0.6 to 1.2 V, depending on the layer, so only the mean of many is a prediction. A state's shares are as the DFT code divides it among the atoms, and another division would give other shares.", "zero_of_the_shifts": "The blank only adds HfO₂ to HfO₂, which should shift nothing, yet its vacuum step lies 0.26 ± 0.05 V from that of the stack with no layer, for an unknown cause. So the zero of these shifts is unsure by about that much, and those from the blank were mostly more negative than the measured ones. This layer's mean shift is negative from the blank and positive from the stack with no layer, so the calculation doesn't show which way it moves a threshold.", "threshold_shift_of_all_cells_V": {"mean": -0.159, "standard_error": 0.066, "cells": 127, "mean_from_the_stack_with_no_layer": 0.106}, "r2SCAN": {"vacuum_step_hafnia_less_silica_eV": -0.954, "slab_gap_eV": 2.735, "highest_filled_state_shares": {"O": 0.95, "Si": 0.0, "Hf": 0.03, "In": 0.02, "Ta": 0.0}, "lowest_empty_state_shares": {"O": 0.57, "Si": 0.04, "Hf": 0.02, "In": 0.37, "Ta": 0.01}, "threshold_shift_V": -0.539, "largest_force_left_eV_per_angstrom": 0.506, "dopants": {"In": {"effective_coordination_number": 4.35, "oxygen_bond_angstrom": 2.105, "share_of_its_oxygens_on_Si": 0.4, "share_of_its_oxygens_on_Hf": 0.45}, "Ta": {"effective_coordination_number": 4.93, "oxygen_bond_angstrom": 1.927, "share_of_its_oxygens_on_Si": 0.0, "share_of_its_oxygens_on_Hf": 0.82}}, "Si_O_Si_bridges": 45, "oxygens_on_one_Si": 6, "O_O_bonds": 0}, "HSE06_on_that_structure": {"vacuum_step_hafnia_less_silica_eV": -1.027, "slab_gap_eV": 3.821}, "structure_from_the_learned_potentials": {"cell_angstrom": [10.5, 10.5, 29.0], "elements": "O Si Si O O Si Si O O Si O O Si O O O O O Si O O O O O O O O O Si O O Si O O O Si Si O O O Si O O O Si O O Si O O Si Si Si O Si O O O O Si O O Si Si Si O Si Si O O O O Hf Hf O Hf Hf O O O Hf Hf O O O O O O O O O O Hf O O O Hf Hf Hf O O O O O O Hf O Hf O O O O O O O O O Hf Hf Hf O O O Hf O O O Hf O O Hf Hf Hf O O Hf O O Hf O O Hf O Hf O O O O In In O O In In O Ta O Ta O In O In O O O O", "tags": "1000101111101001001100001010101011101111000010000101110001101010001001101211121122121222121222211212211122211212112222212111111212112122221111221111111111111111111111", "positions_angstrom": [[9.917, 10.44, 9.852], [2.773, 7.508, 5.968], [5.548, 6.995, 6.772], [3.584, 1.217, 7.713], [2.59, 1.424, 10.108], [3.217, 6.475, 8.478], [10.186, 5.154, 10.552], [9.782, 2.282, 16.582], [4.47, 10.153, 9.925], [4.532, 9.693, 11.508], [7.661, 2.619, 9.105], [2.497, 7.604, 7.567], [2.402, 1.356, 11.719], [8.548, 8.969, 5.81], [0.393, 4.509, 6.546], [10.389, 9.058, 12.162], [6.854, 7.806, 7.284], [10.115, 5.268, 8.909], [3.961, 1.119, 9.292], [4.497, 7.994, 11.763], [9.142, 8.653, 8.38], [6.147, 5.694, 6.01], [2.276, 0.732, 5.58], [8.913, 0.657, 7.347], [1.013, 4.4, 11.14], [10.33, 0.14, 5.203], [0.865, 1.057, 12.084], [8.212, 4.478, 7.254], [10.258, 0.077, 12.699], [4.796, 1.503, 5.43], [8.859, 4.491, 11.153], [2.027, 4.667, 6.5], [3.081, 6.574, 10.053], [8.71, 0.419, 12.045], [5.073, 2.22, 9.748], [0.05, 9.358, 8.801], [6.169, 3.331, 9.287], [3.351, 0.085, 12.216], [5.976, 9.935, 12.247], [7.748, 1.008, 14.838], [6.69, 4.342, 6.711], [7.545, 0.778, 5.086], [4.416, 7.71, 5.816], [2.776, 3.269, 6.09], [8.505, 10.026, 10.621], [5.593, 3.934, 7.853], [2.401, 5.958, 5.532], [9.656, 5.201, 7.362], [9.346, 6.672, 6.751], [6.352, 4.534, 10.362], [8.824, 0.057, 5.815], [1.976, 4.247, 12.476], [0.635, 7.96, 11.281], [0.974, 8.446, 9.762], [1.202, 10.078, 5.908], [2.55, 5.073, 7.988], [4.798, 6.534, 8.132], [10.243, 6.642, 11.187], [2.742, 2.807, 12.355], [6.364, 1.635, 5.844], [3.162, 5.437, 12.397], [6.475, 1.238, 7.426], [7.323, 4.51, 11.711], [3.366, 1.736, 6.197], [7.773, 1.135, 8.409], [0.888, 9.844, 7.498], [3.252, 6.863, 11.616], [8.456, 7.984, 7.076], [6.737, 3.186, 5.598], [1.996, 7.732, 12.106], [7.402, 0.149, 9.623], [1.851, 8.677, 5.314], [2.825, 0.668, 18.552], [4.556, 2.233, 23.488], [1.217, 4.596, 18.254], [8.056, 3.118, 19.772], [1.086, 8.524, 19.76], [2.805, 1.085, 23.912], [7.8, 8.004, 14.487], [1.219, 1.866, 18.302], [2.803, 10.151, 22.384], [6.308, 10.149, 22.382], [9.826, 2.132, 19.941], [4.555, 3.486, 21.906], [6.271, 4.569, 20.251], [6.308, 8.776, 23.853], [9.806, 8.775, 23.864], [8.066, 8.738, 21.901], [9.793, 5.696, 16.326], [2.803, 6.337, 23.913], [6.279, 6.253, 16.408], [4.556, 0.762, 22.097], [9.803, 4.895, 22.389], [8.055, 6.014, 22.093], [6.306, 1.084, 23.911], [2.892, 9.9, 20.27], [8.021, 8.35, 19.66], [4.555, 7.484, 23.484], [7.822, 2.446, 16.35], [1.047, 8.738, 21.901], [8.058, 3.488, 21.904], [8.217, 3.932, 15.048], [6.292, 9.827, 20.306], [6.04, 1.269, 16.667], [1.054, 0.765, 22.095], [2.802, 4.897, 22.391], [4.554, 6.011, 22.098], [1.043, 3.24, 19.775], [7.49, 3.971, 17.96], [6.307, 3.526, 23.859], [2.864, 2.197, 20.142], [8.057, 0.765, 22.092], [1.24, 7.101, 18.201], [9.879, 7.402, 19.893], [1.054, 3.486, 21.908], [2.801, 8.777, 23.852], [6.305, 6.336, 23.911], [8.057, 2.232, 23.486], [6.305, 4.898, 22.388], [6.293, 5.712, 18.49], [4.556, 8.736, 21.901], [4.508, 9.752, 18.212], [4.479, 4.474, 18.398], [6.199, 0.552, 18.678], [8.109, 6.669, 18.365], [4.566, 1.821, 18.528], [9.435, 9.742, 17.142], [8.057, 7.484, 23.484], [2.854, 4.645, 20.307], [9.801, 3.524, 23.862], [10.059, 0.641, 18.352], [2.834, 5.882, 18.71], [1.052, 7.485, 23.485], [9.706, 9.899, 20.059], [9.802, 6.332, 23.913], [9.806, 10.146, 22.386], [9.805, 1.081, 23.913], [1.053, 6.012, 22.097], [4.56, 8.455, 19.831], [9.719, 4.641, 20.023], [2.845, 7.339, 20.117], [10.048, 5.958, 18.389], [2.805, 3.526, 23.864], [1.054, 2.231, 23.49], [7.098, 5.835, 12.689], [1.254, 9.865, 18.324], [8.02, 1.438, 18.324], [7.017, 3.159, 12.467], [10.415, 3.889, 15.399], [5.668, 8.218, 16.734], [10.305, 0.066, 14.265], [4.916, 1.586, 14.023], [7.945, 5.984, 15.222], [6.999, 7.908, 12.518], [6.267, 7.26, 19.965], [4.56, 3.192, 19.858], [1.129, 4.326, 13.849], [4.644, 0.646, 15.552], [7.051, 9.195, 17.991], [8.777, 9.712, 15.29], [6.277, 2.101, 20.152], [6.776, 1.288, 13.028], [4.503, 7.043, 18.152], [3.06, 0.884, 16.448], [4.999, 9.332, 15.204], [8.078, 8.525, 10.94]]}, "structure_after_r2SCAN": {"cell_angstrom": [10.5, 10.5, 29.0], "elements": "O Si Si O O Si Si O O Si O O Si O O O O O Si O O O O O O O O O Si O O Si O O O Si Si O O O Si O O O Si O O Si O O Si Si Si O Si O O O O Si O O Si Si Si O Si Si O O O O Hf Hf O Hf Hf O O O Hf Hf O O O O O O O O O O Hf O O O Hf Hf Hf O O O O O O Hf O Hf O O O O O O O O O Hf Hf Hf O O O Hf O O O Hf O O Hf Hf Hf O O Hf O O Hf O O Hf O Hf O O O O In In O O In In O Ta O Ta O In O In O O O O", "tags": "1000101111101001001100001010101011101111000010000101110001101010001001101211121122121222121222211212211122211212112222212111111212112122221111221111111111111111111111", "positions_angstrom": [[9.927, 10.465, 9.825], [2.773, 7.508, 5.968], [5.548, 6.995, 6.772], [3.584, 1.217, 7.713], [2.494, 1.476, 10.091], [3.217, 6.475, 8.478], [10.17, 5.186, 10.547], [9.674, 2.433, 16.21], [4.348, 10.174, 9.869], [4.41, 9.736, 11.448], [7.638, 2.612, 9.119], [2.497, 7.604, 7.567], [2.276, 1.379, 11.707], [8.548, 8.969, 5.81], [0.393, 4.509, 6.546], [10.369, 9.092, 12.137], [6.854, 7.806, 7.284], [10.115, 5.268, 8.909], [3.884, 1.165, 9.299], [4.442, 8.036, 11.73], [9.142, 8.653, 8.38], [6.147, 5.694, 6.01], [2.276, 0.732, 5.58], [8.913, 0.657, 7.347], [1.01, 4.472, 11.133], [10.33, 0.14, 5.203], [0.767, 1.081, 12.191], [8.212, 4.478, 7.254], [10.168, 0.059, 12.786], [4.796, 1.503, 5.43], [8.844, 4.505, 11.127], [2.027, 4.667, 6.5], [3.054, 6.603, 10.041], [8.674, 0.423, 12.016], [5.03, 2.242, 9.764], [0.05, 9.358, 8.801], [6.148, 3.335, 9.285], [3.191, 0.059, 12.15], [5.892, 10.007, 12.068], [7.698, 1.131, 14.589], [6.69, 4.342, 6.711], [7.545, 0.778, 5.086], [4.416, 7.71, 5.816], [2.776, 3.269, 6.09], [8.526, 10.031, 10.597], [5.593, 3.934, 7.853], [2.401, 5.958, 5.532], [9.656, 5.201, 7.362], [9.346, 6.672, 6.751], [6.347, 4.604, 10.278], [8.824, 0.057, 5.815], [1.984, 4.297, 12.457], [0.601, 7.972, 11.285], [0.969, 8.454, 9.769], [1.202, 10.078, 5.908], [2.55, 5.073, 7.988], [4.798, 6.534, 8.132], [10.184, 6.675, 11.174], [2.658, 2.824, 12.312], [6.364, 1.635, 5.844], [3.214, 5.444, 12.357], [6.475, 1.238, 7.426], [7.299, 4.586, 11.633], [3.366, 1.736, 6.197], [7.773, 1.135, 8.409], [0.888, 9.844, 7.498], [3.223, 6.871, 11.604], [8.456, 7.984, 7.076], [6.737, 3.186, 5.598], [1.952, 7.698, 12.112], [7.404, 0.145, 9.612], [1.851, 8.677, 5.314], [2.662, 1.04, 18.056], [4.419, 2.592, 22.938], [1.03, 4.905, 17.576], [7.875, 3.417, 19.277], [0.927, 8.897, 19.232], [2.668, 1.444, 23.363], [7.43, 8.224, 14.365], [1.074, 2.254, 17.822], [2.666, 10.509, 21.835], [6.171, 10.508, 21.834], [9.683, 2.484, 19.446], [4.419, 3.845, 21.357], [6.158, 4.91, 19.709], [6.171, 9.135, 23.304], [9.669, 9.134, 23.315], [7.93, 9.097, 21.352], [9.655, 6.094, 15.884], [2.667, 6.696, 23.364], [6.062, 6.303, 15.888], [4.419, 1.12, 21.548], [9.666, 5.254, 21.84], [7.918, 6.373, 21.544], [6.17, 1.443, 23.362], [2.716, 10.256, 19.734], [7.942, 8.82, 18.957], [4.418, 7.842, 22.935], [7.73, 2.705, 15.889], [0.911, 9.096, 21.352], [7.921, 3.847, 21.355], [8.35, 4.118, 14.653], [6.206, 10.172, 19.686], [5.836, 1.705, 16.135], [0.918, 1.124, 21.546], [2.665, 5.256, 21.842], [4.417, 6.37, 21.549], [0.904, 3.636, 19.247], [7.428, 4.293, 17.474], [6.17, 3.884, 23.31], [2.717, 2.563, 19.654], [7.921, 1.123, 21.543], [1.058, 7.45, 17.708], [9.689, 7.776, 19.39], [0.918, 3.845, 21.359], [2.664, 9.136, 23.303], [6.168, 6.695, 23.362], [7.921, 2.59, 22.937], [6.168, 5.257, 21.839], [6.158, 6.055, 17.972], [4.42, 9.095, 21.352], [4.292, 10.178, 17.706], [4.336, 4.861, 17.898], [5.969, 0.917, 18.095], [7.95, 7.077, 17.732], [4.372, 2.229, 17.967], [9.152, 9.7, 17.274], [7.92, 7.842, 22.935], [2.635, 5.024, 19.72], [9.664, 3.882, 23.313], [9.93, 1.004, 17.968], [2.683, 6.272, 18.118], [0.915, 7.844, 22.936], [9.669, 10.288, 19.678], [9.665, 6.691, 23.364], [9.669, 10.504, 21.837], [9.668, 1.439, 23.364], [0.916, 6.371, 21.548], [4.436, 8.815, 19.25], [9.618, 4.995, 19.501], [2.726, 7.699, 19.541], [9.858, 6.348, 17.919], [2.668, 3.885, 23.314], [0.918, 2.59, 22.941], [7.075, 5.962, 12.547], [1.1, 10.249, 17.779], [7.859, 1.695, 17.849], [6.911, 3.266, 12.398], [10.512, 4.22, 15.442], [5.544, 8.314, 15.98], [10.137, -0.11, 14.345], [4.794, 1.74, 13.559], [7.821, 6.098, 14.816], [6.823, 8.03, 12.35], [6.142, 7.652, 19.322], [4.392, 3.559, 19.325], [1.216, 4.459, 13.848], [4.433, 0.904, 15.124], [6.736, 9.556, 17.177], [8.443, 9.825, 15.386], [6.083, 2.441, 19.605], [6.72, 1.341, 12.784], [4.339, 7.41, 17.551], [2.832, 1.274, 15.922], [4.662, 9.583, 14.726], [8.092, 8.531, 10.895]]}, "run_times": ["melt and quench of 2 cells with the learned potential PET-MAD, 64 runs (166 atoms): 2,047 to 6,101 s each on 4 vCPUs (AMD EPYC, Intel Xeon).", "r²SCAN relaxation, 128 runs (166 atoms): 127 to 1,337 s each on 16 vCPUs (AMD EPYC, Intel Xeon).", "HSE06 single point, 4 runs (166 atoms): 655 to 1,292 s each on 16 vCPUs (AMD EPYC, Intel Xeon)."]}